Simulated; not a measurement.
{"material": "amorphous Si₆₁N₂₃C₁₁O₅ at 2.734 g/cm³", "family": "covalent amorphous films", "design": {"base": "Si", "second": "C", "second_percent": 11, "third": "O", "third_percent": 5, "fourth": "N", "fourth_percent": 23, "packing": 104}, "nominal_atomic_percent": {"C": 11.0, "N": 23.0, "O": 5.0, "Si": 61.0}, "method": "One cell of this glass, which learned potentials quenched from the melt and DFT then relaxed. One cell's values scatter about the glass's. Springs hindered gas molecules from forming while it was hot, and O from bonding to C or H. The density is an input. So fast a quench leaves far more dangling bonds than a real film has, and the composition may really crystallise or unmix. VASP then calculated the cells in r²SCAN+rVV10 at one k-point, without spin. A cell counts as relaxed if no force is over 0.15 eV/Å. A learned potential proposes how the ions follow a strain or a field, and directions in which it slides are pinned. That can leave one cell's modulus a fifth too high. The moduli are Voigt's averages, an upper bound. Neighbours are counted within 0.4 Å of the sum of their covalent radii but not across four-membered rings, and their means are over the atoms other than hydrogen. The mean bond length averages each kind of bond's median, and leaves out bonds to hydrogen. The formation energy is from the elements' crystals and molecules, whose runs had their own cutoff and k-meshes, with no correction. The electrons' responses are plain r²SCAN's. The spectrum is of independent electrons on a finer mesh, with the empty bands raised by HSE06's shift. The index is at 633 nm, from ε∞ in a finite field, with that spectrum's dispersion. A defect's absorption can pull a cell's index below √ε∞.", "check_against_measurements": {"summary": "Against measurements on deposited films, at their measured densities, this method's mean error, and its root-mean-square error in a change, were: Young's modulus 15% high and 31% (9 cases, and 4 with no value); index 31% high and 76% (10 cases, and 7 with no value); dielectric constant κ 4% low and 23% (13 cases, and 1 with no value). Over amorphous materials of all sorts, they were 1% high and 2% for 50 bond lengths, and 1% high and 13% for 53 coordination numbers. The index did no better than predicting no change. No formation energy or thermal conductivity was compared.", "properties": {"Young's modulus": {"bar": "missed, with an error in a change of 31%, against a bar of 22% and 143% for predicting no change", "least_change_taken_as_resolved": "37%"}, "dielectric constant κ": {"bar": "missed, with an error in a change of 23%, against a bar of 15% and 40% for predicting no change", "least_change_taken_as_resolved": "27%"}, "mean bond length": {"bar": "missed, with an error in a change of 2.7% among films, against a bar of 2% and 22% for predicting no change", "least_change_taken_as_resolved": "4%"}, "mean coordination number": {"bar": "missed, with an error in a change of 13% (15% among films), against a bar of 10% and 69% for predicting no change", "least_change_taken_as_resolved": "17%"}}, "failed": {"refractive index": "an error in a change of 76%, against a bar of 3.5% and 18% for predicting no change"}}, "atoms_in_the_cell": {"C": 11, "N": 22, "O": 5, "Si": 60}, "density_g_per_cm3": 2.734, "youngs_modulus_gpa": 193.413, "mean_coordination": 3.694, "mean_bond_length_angstrom": 1.988, "formation_energy_ev_per_atom": -0.459, "pressure_gpa": -0.429, "bulk_modulus_gpa": 121.483, "shear_modulus_gpa": 78.327, "failures": [], "structure_from_the_learned_potential": {"cubic_cell_side_angstrom": 11.023, "positions_angstrom": {"C": [[10.712, 3.488, 6.538], [10.943, 10.127, 9.483], [0.851, 0.912, 7.653], [3.217, 9.701, 9.601], [2.143, 3.245, 4.086], [4.881, 3.472, 9.812], [5.803, 10.623, 8.383], [6.439, 7.163, 8.84], [2.738, 3.392, 7.244], [0.258, 1.363, 4.688], [9.523, 7.334, 9.407]], "N": [[3.379, 5.534, 5.235], [8.512, 1.484, 3.846], [2.274, 0.659, 2.624], [6.104, 5.738, 4.852], [1.343, 9.604, 0.936], [6.806, 3.665, 3.115], [0.957, 1.231, 0.109], [8.441, 5.111, 7.769], [6.307, 0.909, 5.734], [9.054, 1.043, 6.511], [7.879, 9.713, 9.717], [3.189, 1.039, 5.542], [7.671, 3.374, 5.722], [0.845, 3.076, 9.446], [4.606, 1.309, 0.864], [0.512, 7.119, 2.021], [10.438, 11.009, 2.198], [4.913, 3.235, 5.217], [9.205, 5.434, 4.947], [1.587, 7.715, 9.658], [0.721, 5.667, 8.011], [7.762, 9.63, 6.487]], "O": [[10.998, 5.661, 10.718], [5.02, 9.621, 5.941], [8.016, 9.724, 2.115], [4.781, 1.142, 3.486], [9.646, 10.161, 4.666]], "Si": [[2.259, 8.607, 4.393], [3.965, 5.076, 10.513], [9.956, 0.493, 3.775], [1.672, 8.722, 6.681], [0.189, 10.168, 7.638], [1.921, 6.3, 4.713], [0.966, 3.928, 7.913], [0.202, 1.202, 9.493], [2.946, 8.107, 8.55], [6.654, 7.328, 4.328], [6.345, 8.982, 9.319], [1.791, 2.752, 10.885], [7.843, 1.694, 5.466], [7.976, 7.948, 6.104], [9.992, 7.57, 2.705], [4.922, 9.337, 2.23], [4.829, 1.517, 5.059], [1.457, 9.369, 10.235], [9.846, 7.072, 5.057], [4.602, 8.651, 4.659], [6.255, 0.72, 0.623], [9.328, 5.865, 10.638], [3.965, 1.97, 10.404], [7.153, 0.312, 9.526], [8.401, 4.178, 9.269], [7.032, 8.386, 2.181], [8.012, 2.259, 0.624], [8.955, 1.904, 9.525], [0.312, 6.602, 9.399], [5.839, 6.573, 10.577], [0.993, 0.193, 1.479], [8.34, 2.887, 2.825], [2.653, 1.376, 7.216], [3.765, 7.482, 1.442], [3.3, 3.845, 5.425], [3.981, 0.487, 2.233], [4.025, 0.203, 8.812], [8.138, 6.409, 1.55], [6.505, 3.901, 10.583], [4.006, 4.295, 8.352], [2.031, 1.387, 4.219], [4.811, 6.573, 8.002], [4.11, 5.206, 1.799], [1.726, 8.329, 2.056], [6.374, 4.06, 4.748], [10.693, 1.655, 6.46], [9.473, 9.139, 10.13], [8.159, 6.803, 8.129], [4.737, 6.461, 5.664], [9.852, 4.596, 3.511], [0.809, 5.591, 2.771], [9.0, 4.372, 6.302], [9.289, 10.354, 6.28], [0.631, 6.69, 6.553], [6.431, 4.759, 1.794], [9.59, 9.565, 1.572], [2.22, 3.875, 2.228], [0.335, 3.27, 4.687], [4.531, 8.961, 10.8], [6.247, 10.445, 6.616]]}}, "structure_relaxed_by_dft": {"cubic_cell_side_angstrom": 11.023, "positions_angstrom": {"C": [[10.701, 3.483, 6.53], [10.946, 10.113, 9.487], [0.867, 0.881, 7.648], [3.222, 9.668, 9.572], [2.148, 3.235, 4.055], [4.866, 3.478, 9.802], [5.797, 10.629, 8.421], [6.405, 7.202, 8.792], [2.725, 3.371, 7.196], [0.278, 1.353, 4.701], [9.515, 7.336, 9.44]], "N": [[3.373, 5.526, 5.157], [8.535, 1.485, 3.89], [2.302, 0.667, 2.601], [6.088, 5.738, 4.796], [1.361, 9.592, 0.938], [6.828, 3.656, 3.091], [0.947, 1.208, 0.109], [8.44, 5.099, 7.796], [6.305, 0.893, 5.76], [9.053, 1.033, 6.557], [7.881, 9.729, 9.729], [3.211, 1.014, 5.518], [7.668, 3.376, 5.717], [0.849, 3.043, 9.431], [4.647, 1.368, 0.866], [0.468, 7.111, 2.006], [10.445, 11.019, 2.216], [4.924, 3.234, 5.214], [9.177, 5.448, 4.957], [1.591, 7.693, 9.649], [0.692, 5.645, 8.017], [7.751, 9.623, 6.513]], "O": [[11.003, 5.628, 10.721], [5.009, 9.573, 6.018], [7.992, 9.804, 2.13], [4.843, 1.164, 3.475], [9.646, 10.158, 4.702]], "Si": [[2.265, 8.577, 4.398], [3.887, 5.101, 10.421], [9.971, 0.483, 3.805], [1.662, 8.67, 6.671], [0.204, 10.127, 7.643], [1.876, 6.274, 4.702], [0.964, 3.909, 7.905], [0.208, 1.164, 9.483], [2.937, 8.097, 8.516], [6.681, 7.325, 4.34], [6.352, 9.0, 9.321], [1.75, 2.747, 10.895], [7.846, 1.686, 5.501], [7.961, 7.94, 6.143], [9.978, 7.599, 2.741], [4.86, 9.342, 2.313], [4.844, 1.514, 5.057], [1.467, 9.354, 10.226], [9.836, 7.085, 5.104], [4.601, 8.7, 4.667], [6.317, 1.191, 0.39], [9.334, 5.874, 10.684], [3.908, 1.989, 10.391], [7.19, 0.326, 9.49], [8.417, 4.175, 9.31], [6.998, 8.481, 2.178], [8.303, 2.152, 0.723], [9.004, 1.908, 9.494], [0.303, 6.593, 9.405], [5.652, 6.678, 10.541], [1.005, 0.181, 1.486], [8.382, 2.907, 2.9], [2.66, 1.364, 7.191], [3.79, 7.475, 1.52], [3.299, 3.833, 5.389], [4.019, 0.512, 2.235], [4.013, 0.198, 8.819], [8.09, 6.49, 1.576], [6.549, 3.695, 10.603], [4.024, 4.251, 8.288], [2.042, 1.375, 4.205], [4.788, 6.595, 7.956], [4.107, 5.171, 1.728], [1.713, 8.305, 2.046], [6.379, 4.06, 4.725], [10.702, 1.648, 6.47], [9.475, 9.138, 10.166], [8.16, 6.799, 8.154], [4.717, 6.46, 5.609], [9.853, 4.609, 3.542], [0.79, 5.572, 2.743], [8.996, 4.367, 6.315], [9.284, 10.346, 6.318], [0.619, 6.65, 6.56], [6.428, 4.727, 1.74], [9.571, 9.584, 1.598], [2.207, 3.869, 2.207], [0.341, 3.264, 4.683], [4.507, 8.965, 10.842], [6.234, 10.437, 6.651]]}}, "run_times": ["melt and quenches on learned NEPs in LAMMPS, and an anneal on PET-MAD-S 1.6, 6 runs (98 to 102 atoms): 3,389 to 4,052 s each on 4 vCPUs (AMD EPYC, Intel Xeon).", "r²SCAN+rVV10 relaxation in VASP, 6 runs (98 to 102 atoms): 332 to 1,114 s each on 16 vCPUs (AMD EPYC, Intel Xeon).", "r²SCAN response to a field in VASP, with no result: 4,685 s on 16 vCPUs (AMD EPYC).", "r²SCAN+rVV10 elastic constants in VASP, 6 runs (98 to 102 atoms): 531 to 1,127 s each on 16 vCPUs (AMD EPYC, Intel Xeon).", "HSE06 levels in VASP, 4 runs (98 to 102 atoms): 62 to 139 s each on 16 vCPUs (AMD EPYC, Intel Xeon).", "r²SCAN optical spectrum in VASP, 4 runs (98 to 102 atoms): 384 to 636 s each on 16 vCPUs (AMD EPYC).", "r²SCAN response to a field in VASP, 3 runs (98 to 102 atoms): 1,569 to 2,045 s each on 16 vCPUs (AMD EPYC, Intel Xeon).", "r²SCAN+rVV10 force constants in VASP, 3 runs (98 to 102 atoms): 372 to 532 s each on 16 vCPUs (AMD EPYC, Intel Xeon)."]}